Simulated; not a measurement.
{"formula": "Sr2In2Bi2P", "space_group": "C2/m", "property": "electric field gradients and quadrupole couplings", "method": {"name": "r²SCAN+rVV10", "program": "dft", "known_error": "In our tests on 74 crystals, 83 quadrupole couplings of various elements lay typically 10% from the measured ones, and within 25% four times in five, though small ones can be far off."}, "notes": ["The gradients are for atoms at rest. Vzz is the tensor's principal value of largest size. A coupling is the size of eQVzz/h, for the isotope's tabulated quadrupole moment Q (Stone, IAEA, INDC(NDS)-0833, 2021, and for Bi arXiv:2503.19488). The gradients are calculated with harder PAW data than usual, which can change the gradients at elements other than Bi by about a tenth.", "Spin–orbit coupling is left out, which can move the gradients at and beside In and Bi. In our tests it moved some heavy elements' by next to nothing, and Bi's in Bi₂Se₃ by over half."], "caution": "Some of these results are doubtful; see the notes after them.", "structure": {"cell": {"a": 12.749, "b": 4.268, "c": 8.467, "beta": 111.81}, "sites": [["Sr", "4i", 0.4901, 0, 0.7428], ["In", "4i", 0.2177, 0, 0.1033], ["Bi", "4i", 0.2014, 0, 0.6062], ["P", "2a", 0, 0, 0]], "relaxed_in": "r²SCAN+rVV10", "starting_structure": "a calculated one from the Alexandria database"}, "values": {"sites": {"Sr": {"Vzz_1e21_V_per_m2": 1.35, "asymmetry": 0.68, "isotope": "87Sr", "quadrupole_coupling_size_MHz": 9.96, "highest_NQR_line_MHz": 1.6}, "In": {"Vzz_1e21_V_per_m2": -4.58, "asymmetry": 0.03, "isotope": "115In", "quadrupole_coupling_size_MHz": 85.5, "highest_NQR_line_MHz": 14.2}, "Bi": {"Vzz_1e21_V_per_m2": -77.0, "asymmetry": 0.16, "Vzz_axis": "at 64° to its shortest bond (to In)", "isotope": "209Bi", "quadrupole_coupling_size_MHz": 786, "highest_NQR_line_MHz": 131}, "P": {"Vzz_1e21_V_per_m2": 8.32, "asymmetry": 0.09}}}, "ground_state": {"method": "r²SCAN+rVV10", "program": "dft", "energy_above_hull_meV_per_atom": 85, "magnetic_order": "none"}, "notes_on_the_results": {"notes": ["By Löwdin's projections, Bi's p orbital along the axis of Vzz holds 1.38 electrons, and the two across it 1.00 each on average. These counts move charge from anions to cations, so they compare only between sites with like neighbours, and to about 0.03 electron. In our tests such counts followed large changes of a gradient, but not always those of about 10%.", "At Sr, In and P, a coarser mesh of k-points may change the gradient by up to a quarter, or by 0.04 × 10²¹ V/m² where it is small."]}, "run_times": {"this_property": ["r²SCAN+rVV10 single point with electric field gradients, 2 runs (7 atoms, 800 eV cutoff): 34 s (972 k-points) and 66 s (1,920 k-points) on 16 vCPUs (AMD EPYC).", "r²SCAN+rVV10 single point (7 atoms, 450 k-points): 15 s on 16 vCPUs (AMD EPYC).", "Together these used 31 vCPU-minutes."]}}